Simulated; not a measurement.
{"formula": "Zn3BeSe4", "space_group": "P-43m", "property": "point defect", "of": {"defect": "Li on Zn's site"}, "method": {"name": "HSE06 supercell at one k-point, with the atoms held where r²SCAN left them after a search in PBEsol, and corrected for its size", "program": "VASP 6.6.1, with our DFT code for the band gap and the permittivities, and pydefect 0.10.1 for the correction", "known_error": "Only two deep acceptors' levels were checked, which were 0.06 and 0.13 eV deeper than measured; it binds localised holes less deeply than our study in r²SCAN, by up to 2 eV in the widest gaps."}, "notes": ["Only the nearest neighbours are listed, so longer bonds may be left out.", "The remaining notes are on the crystal's structure and ground state.", "The gap in r²SCAN is typically 20 to 30% too narrow, by our tests."], "caution": "Some of these results are doubtful; see the notes after them.", "structure": {"cell": {"a": 5.54}, "sites": [["Zn", "3c", 0, 0.5, 0.5], ["Be", "1a", 0, 0, 0], ["Se", "4e", 0.2367, 0.2367, 0.2367]], "relaxed_in": "r²SCAN", "starting_structure": "a calculated one, made by putting other elements into a structure from the Materials Project or the Crystallography Open Database and relaxing it with the learned potential PET-OMat"}, "values": {"host_band_gap_eV": 2.99, "stable_charges": [0, -1], "further_charges_may_be_stable": true, "transition_levels": [{"charges": "0/-1", "above_valence_band_eV": 0.15, "below_conduction_band_eV": 2.84, "kind": "shallow acceptor"}]}, "ground_state": {"method": "r²SCAN", "program": "our DFT code", "energy_above_hull_meV_per_atom": 17, "magnetic_order": "none"}, "notes_on_the_results": {"notes": ["Charges from +3 to −1 were calculated, in a supercell of 48 atoms whose images lie 9.6 Å apart. There, at one mean-value k-point, away from Γ, VASP relaxed 14 defect structures with PBEsol, and then, with r²SCAN, the best at each charge that the defect held. A relaxation stops, often at its first step in the second functional, once it is predicted to gain under 4 meV more in the first or 8 meV in the second, and that gain is counted. One that runs out of steps may have up to 50 meV left. The size correction (after Kumagai and Oba) uses a static permittivity of 9.0.", "VASP then ran HSE06 on two of the defect's structures and on the perfect cell, with the atoms held. Those are the states that were stable in r²SCAN or might become so, and the hybrid hasn't tested any other charge. The valence-band top is the perfect cell's highest level, moved by r²SCAN's step from its k-point to the true top, and the gap of 3.0 eV is HSE06's by our DFT code.", "As the Fermi level rises through the gap, the defect's charge goes from 0 to −1. (0/−1) is shallow: no deeper state of its hole was found, and a hydrogen-like model with a calculated band mass of 0.92 free-electron masses binds it by roughly 0.15 eV. No positive state was found to be stable in the gap (but no starting structure put a second hole into the first one's distortion).", "Counting from the valence-band top, the study from r²SCAN's energies, in the same gap, has (0/−1) at 0.24 eV. That study's energy at a charge of 0 isn't plain r²SCAN's, whose self-interaction tends to spread a carrier. The trapped hole's energy is taken from its orbital, as calculated in the same structure without that carrier.", "At a charge of −1, it has 4 Se at 2.46 Å, where Zn had 4 Se at 2.44 Å.", "A shallow level's depth isn't the hybrid's own, since the model takes its mass and permittivity from the study in r²SCAN. HSE06 often makes so wide a gap too narrow, by a few tenths of an eV or, in the widest, by over 2 eV, so levels may lie further from one edge or both than is given, and one just inside the true gap may be missed."]}, "run_times": {"this_property": ["Our DFT code, r²SCAN single point (8 atoms, 54 k-points): 6 s on 4 vCPUs (AMD EPYC).", "Our DFT code, HSE06 single point (8 atoms, 54 k-points): 13 s on 16 vCPUs (AMD EPYC).", "Our DFT code, r²SCAN single point with band energies (8 atoms, 108 k-points, bands at 4 k-points): 8 s on 4 vCPUs (AMD EPYC).", "Our DFT code, r²SCAN DFPT Γ-point phonons, permittivity and Born charges with their ground state (8 atoms, 5×5×5 k-mesh, further k-points of its own for the field's response): 22 s on 16 vCPUs (AMD EPYC).", "pydefect, finite-size charge corrections, 18 runs: 2 to 5 s each on 4 vCPUs (AMD EPYC), summing to 65 s.", "Its runs, timed or not, include those on the perfect crystal, and the semilocal search for the defect's structures."]}}